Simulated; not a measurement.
{"formula": "Cr8Co", "space_group": "I4/mmm", "property": "electric field gradients and quadrupole couplings", "method": {"name": "r²SCAN", "program": "dft", "known_error": "In our tests on 74 crystals, none a known magnet or with a U, 83 quadrupole couplings lay typically 10% from the measured ones, but small ones can be far off, and in four salts with nearly degenerate d orbitals Fe's Mössbauer splittings were mostly 1.6 to 3 times too large."}, "notes": ["The gradients are for atoms at rest. Vzz is the tensor's principal value of largest size. A coupling is the size of eQVzz/h, for the isotope's tabulated quadrupole moment Q (Stone, IAEA, INDC(NDS)-0833, 2021). A site's number counts its element's sites in the structure's order.", "The gradients are those of the magnetic state, whose order, uneven filling of the orbitals or slight distortion can give a site a gradient or an asymmetry that the structure's symmetry forbids. Where it makes a site's atoms differ, the largest is given. An NQR line leaves out the hyperfine field of that order, which would split it.", "The remaining notes are on the crystal's structure and ground state.", "r²SCAN puts the magnetic metals Cr, Fe and Co too low in energy beside many of their compounds, so one that has been made can seem unstable, most of all where that element is among its competing phases.", "r²SCAN can give a metal moments that are too large, or that the real one lacks, and can choose the wrong order."], "caution": "Some of these results are doubtful; see the notes after them.", "structure": {"cell": {"a": 8.771, "c": 2.952}, "sites": [["Cr", "8h", 0.335, 0.335, 0], ["Cr", "8i", 0.3314, 0, 0], ["Co", "2a", 0, 0, 0]], "relaxed_in": "r²SCAN", "starting_structure": "a calculated one from the Alexandria database"}, "values": {"sites": {"Cr1": {"Vzz_1e21_V_per_m2": 0.87, "asymmetry": 0.53, "isotope": "53Cr", "quadrupole_coupling_size_MHz": 3.16, "highest_NQR_line_MHz": 1.65}, "Cr2": {"Vzz_1e21_V_per_m2": 0.67, "asymmetry": 0.98, "isotope": "53Cr", "quadrupole_coupling_size_MHz": 2.43, "highest_NQR_line_MHz": 1.4}, "Co": {"Vzz_1e21_V_per_m2": -0.39, "asymmetry": 0.0, "Vzz_axis": "along c", "isotope": "59Co", "quadrupole_coupling_size_MHz": 3.96, "highest_NQR_line_MHz": 0.848}}}, "ground_state": {"method": "r²SCAN", "program": "dft", "energy_above_hull_meV_per_atom": 72, "magnetic_order": "antiferromagnetic"}, "notes_on_the_results": {"notes": ["At Co, a coarser mesh of k-points changes the gradient by 6%.", "By Löwdin's projections, Co's d orbitals hold 7.78 electrons, and dxy + dx²−y² − (dxz + dyz)/2 − dz² is 0.00, with z along the axis of Vzz. These counts move charge from anions to cations, so they compare only between sites with like neighbours, and to about 0.03 electron. A positive imbalance makes Vzz more positive, but uneven p orbitals, which aren't counted, often outweigh it.", "At Cr1 and Cr2, a coarser mesh of k-points may change the gradient by up to a quarter, or by 0.04 × 10²¹ V/m² where it is small.", "Where the asymmetry is near 1, Vzz's sign and axis say little."]}, "run_times": {"this_property": ["r²SCAN single point with electric field gradients, 2 runs (18 atoms, spin-polarised): 24 s (750 k-points) and 43 s (384 k-points) on 16 vCPUs.", "r²SCAN single point (18 atoms, 384 k-points, spin-polarised): 58 s on 16 vCPUs (Intel Xeon).", "Together these used 33 vCPU-minutes."]}}